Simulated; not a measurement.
{"formula": "Y6ScZn2", "space_group": "C2/m", "property": "Bader charges", "method": {"name": "r²SCAN, with Bader's analysis of the density", "program": "our DFT code", "known_error": "In our tests on over 100 crystals, our DFT code's and VASP's mean charges of an element differed by 0.01 e in the median, and by about 0.3 e at most, in perchlorates, where our DFT code's match a calculation with all the electrons."}, "notes": ["Sites are numbered by element in the order of the structure's list, and are given only where an element's atoms differ by 0.05 e or more.", "A Bader charge is not an oxidation state: in a salt it's usually smaller, and in an alloy it also counts how the atoms share the space.", "Our own script averages the atoms' charges, and gives any maximum of the density on a bond between two like atoms of a non-metal or metalloid to those atoms.", "Electrons between the atoms, as in an electride, count as an atom's unless the density has a maximum there."], "caution": "The crystal's structure or ground state is in some doubt; see the notes after the results.", "structure": {"cell": {"a": 12.284, "b": 3.611, "c": 11.996, "beta": 111.9}, "sites": [["Y", "4i", 0.0413, 0, 0.3141], ["Y", "4i", 0.3171, 0, 0.1206], ["Y", "4i", 0.3317, 0, 0.4077], ["Sc", "2a", 0, 0, 0], ["Zn", "4i", 0.3466, 0, 0.816]], "relaxed_in": "r²SCAN", "starting_structure": "a calculated one from the Alexandria database"}, "values": {"mean_charges_e": {"Y": 0.52, "Sc": 1.13, "Zn": -1.94}, "charges_of_unlike_sites_e": {"Y1": 0.4, "Y2": 0.48, "Y3": 0.67}, "mean_basin_volumes_Å3": {"Y": 27.0, "Sc": 16.8, "Zn": 32.5}, "electrons_outside_the_atoms_per_formula_unit": 0.35}, "ground_state": {"method": "r²SCAN", "program": "our DFT code", "energy_above_hull_meV_per_atom": 67, "magnetic_order": "ferromagnetic"}, "notes_on_the_results": {"notes": ["The density has maxima away from the nuclei, whose 0.35 electrons per formula unit belong to no atom.", "The remaining notes are on the crystal's structure and ground state.", "DFT often gives a metal weak moments that the real one lacks, so this one's may not be real."]}, "run_times": {"this_property": ["Our DFT code, r²SCAN single point with Bader charges (9 atoms, 432 k-points, spin-polarised): 70 s on 16 vCPUs (AMD EPYC)."]}}